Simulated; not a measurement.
{"formula": "Zn2Ti3O8", "space_group": "P4_332", "property": "infrared spectrum", "method": {"name": "r²SCAN, from the harmonic vibrations at Γ and the Born charges", "program": "dft", "known_error": "In our tests of r²SCAN on 200 measured infrared and Raman lines of 41 crystals, half of the frequencies were within 1.6% and nine in ten within 7%, soft ones worst, but no intensity was compared with a measurement."}, "notes": ["The lines are at their harmonic, transverse frequencies. Stability away from Γ wasn't calculated. Only some are described one by one, mostly the strongest. Intensities are areas, averaged over directions and for a mole of the formula as it's written. A relative one has the largest as 100, and is null where symmetry forbids the line. Only the main shares of the kinetic energy are given. A line with no motion named may still stretch bonds.", "The remaining notes are on the crystal's structure and ground state.", "In a wide-gap oxide of Ti, V, Nb, Ta, Mo or W, the gap in r²SCAN is typically 0 to 15% below the measured edge of absorption, by our tests."], "caution": "Some of these results are doubtful; see the notes after them.", "structure": {"cell": {"a": 8.376}, "sites": [["Zn", "8c", 0.2566, 0.2566, 0.2566], ["Ti", "12d", 0.125, 0.3628, 0.8872], ["O", "8c", 0.3917, 0.3917, 0.3917], ["O", "24e", 0.1071, 0.1397, 0.3912]], "relaxed_in": "r²SCAN", "starting_structure": "a calculated one from the Open Quantum Materials Database"}, "values": {"infrared_active_lines": 19, "strongest_line_cm-1": 525, "its_intensity_km_per_mol": 3833, "total_intensity_km_per_mol": 15694, "highest_polar_longitudinal_frequency_cm-1": 790, "lines": [{"frequency_cm-1": 107, "symmetry": "A1", "relative_intensity": null, "raman_active": true, "kinetic_energy": "Zn 58%, Ti 28%"}, {"frequency_cm-1": 181, "symmetry": "T1", "relative_intensity": 16, "raman_active": false, "kinetic_energy": "Zn 40%, O 32%, Ti 28%"}, {"frequency_cm-1": 202, "symmetry": "T1", "relative_intensity": 11, "raman_active": false, "kinetic_energy": "O 50%, Ti 38%"}, {"frequency_cm-1": 223, "symmetry": "T1", "relative_intensity": 25, "raman_active": false, "kinetic_energy": "O 75%, Ti 25%"}, {"frequency_cm-1": 306, "symmetry": "T1", "relative_intensity": 95, "raman_active": false, "kinetic_energy": "O 54%, Ti 35%"}, {"frequency_cm-1": 332, "symmetry": "T1", "relative_intensity": 54, "raman_active": false, "kinetic_energy": "O 77%, Ti 22%", "motion": "stretches Ti–O"}, {"frequency_cm-1": 525, "symmetry": "T1", "relative_intensity": 100, "raman_active": false, "kinetic_energy": "O 79%, Ti 20%", "motion": "stretches Ti–O"}, {"frequency_cm-1": 554, "symmetry": "T1", "relative_intensity": 50, "raman_active": false, "kinetic_energy": "O 88%", "motion": "stretches Ti–O and Zn–O"}, {"frequency_cm-1": 717, "symmetry": "T1", "relative_intensity": 23, "raman_active": false, "kinetic_energy": "O 84%, Ti 16%", "motion": "stretches Ti–O and Zn–O"}, {"frequency_cm-1": 738, "symmetry": "A1", "relative_intensity": null, "raman_active": true, "kinetic_energy": "O 98%", "motion": "stretches Zn–O and Ti–O"}], "all_absorbing_lines_cm-1": [116, 152, 168, 181, 202, 223, 293, 306, 332, 368, 384, 424, 438, 461, 525, 554, 633, 717, 737], "their_relative_intensities": [3, 5, 3, 16, 11, 25, 7, 95, 54, 0, 0, 10, 2, 2, 100, 50, 0, 23, 2]}, "ground_state": {"method": "r²SCAN", "program": "dft", "energy_above_hull_meV_per_atom": 0, "magnetic_order": "none"}, "notes_on_the_results": {"notes": ["By symmetry, the optical modes are 6A1 + 13E + 19T2, seen in Raman spectra alone; 19T1, seen in infrared spectra alone; and 7A2, seen in neither.", "The second strongest line, at 306 cm⁻¹, is 95% as strong as the strongest, so a small error could make them change places.", "The Born charges, as means over directions and each element's atoms, are 2.48 for Zn, 4.95 for Ti and −2.48 for O. A flat surface's strongest phonon polariton, at which the permittivity is −1, lies at 765 cm⁻¹.", "The remaining notes are on the crystal's structure and ground state.", "Learned potentials relaxed some other structures of this formula and put them higher, and DFT didn't calculate them, so one may still be lower."]}, "run_times": {"this_property": ["r²SCAN DFPT Γ-point phonons, permittivity and Born charges with their ground state (52 atoms, 3×3×3 k-mesh, 4×4×4 k-mesh for the field's response in a reduced basis): 20 min on 16 vCPUs (AMD EPYC)."]}}